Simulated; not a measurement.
{"formula": "HfPtSn", "space_group": "F-43m", "property": "relaxed structure and ground state", "method": {"name": "optB86b-vdW", "program": "VASP 6.6.1", "in_general": "The crystal is relaxed with density functional theory in VASP, a plane-wave PAW code, using optB86b-vdW, a nonlocal van der Waals functional, with spin. DFT starts from a learned potential's guess (PET-MAD or PET-OMat) where that lies near the starting structure, and from the starting structure too where the guess goes far. A few collinear magnetic orders are tried wherever a moment survives, and the relaxation keeps the starting symmetry unless such an order lowers it. All this is at 0 K, for perfectly ordered crystals, without zero-point energy, spin–orbit coupling or a Hubbard U. VASP gives the energies, forces and stresses, and our own optimiser moves the atoms and the cell, with the stress corrected for the finite cutoff."}, "structure": {"cell": {"a": 6.339}, "sites": [["Hf", "4a", 0, 0, 0], ["Pt", "4c", 0.25, 0.25, 0.25], ["Sn", "4b", 0.5, 0.5, 0.5]], "relaxed_in": "optB86b-vdW", "starting_structure": "a calculated one from the Open Quantum Materials Database", "before_relaxation": {"space_group": "F-43m", "cell": {"a": 6.37}, "sites": [["Hf", "4a", 0, 0, 0], ["Pt", "4c", 0.25, 0.25, 0.25], ["Sn", "4b", 0.5, 0.5, 0.5]]}}, "values": {"volume_Å3_per_atom": 21.22, "density_g_per_cm3": 12.84, "formation_energy_eV_per_atom": -0.962, "band_gap_eV": 0.9, "least_direct_gap_eV": 1.84, "magnetic_order": "none"}, "notes_on_the_results": {"notes": ["Relaxed HfPtSn: space group F-43m, 3 atoms in the primitive cell, 21.22 Å³ per atom, 12.84 g/cm³", "Neighbours: Hf has 4 Pt at 2.74 Å and 6 Sn at 3.17 Å. Pt has 4 Hf at 2.74 Å and 4 Sn at 2.74 Å. Sn has 4 Pt at 2.74 Å and 6 Hf at 3.17 Å.", "Formation energy: −0.962 eV per atom, from hcp Hf (space group P6_3/mmc), fcc Pt (space group Fm-3m) and white Sn (space group I4_1/amd; optB86b-vdW puts this form 23 meV per atom lower than grey Sn).", "Magnetism: no moments survive from a start with parallel spins.", "Band gap (optB86b-vdW): 0.90 eV, indirect, from Γ to X. The least direct gap is 1.84 eV, at X."]}, "run_times": {"this_calculation": ["The learned potential PET-MAD, first guess at the structure, which DFT may not use (3 atoms): 14 s on 4 vCPUs (AMD EPYC).", "VASP, optB86b-vdW single point, 3 runs (3 atoms): from 18 s (4×4×4 k-mesh, spin-polarised, light settings) to 27 s (8×8×8 k-mesh) on 16 vCPUs (AMD EPYC), summing to 64 s.", "The learned potential PET-OMat, finite-difference Hessian to precondition DFT's relaxation (3 atoms): 10 s on 4 vCPUs (AMD EPYC).", "VASP, optB86b-vdW relaxation (3 atoms, 5×5×5 k-mesh, 3 steps): 45 s on 16 vCPUs (AMD EPYC).", "VASP, optB86b-vdW single point with band energies (3 atoms, 7×7×7 k-mesh, bands at 118 k-points): 49 s on 16 vCPUs (Intel Xeon).", "Together these used 44 vCPU-minutes."]}}